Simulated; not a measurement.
{"formula": "VWRh2", "space_group": "P4/mmm", "property": "relaxed structure and formation energy", "method": {"name": "r²SCAN", "program": "dft", "known_error": "On alloys and other crystals with few anions or none in our tests, it missed measured formation enthalpies by 0.05 eV per atom and volumes by 1.5% on average. Its competing phases and elements may have used any of our builds. Put on one zero, their energies agreed within 0.13 meV per atom in nine of ten, but about one magnetic run in fifty ended in another state."}, "notes": ["A learned potential took the relaxation's first steps, and DFT finished it. No distortion of lower symmetry was looked for, except any that an order of spins or orbitals brings, so the crystal may be unstable against one.", "The values with spin–orbit coupling rest on a further run, with no atom moved. All the others leave it out.", "The hull is built from a list of measured and predicted phases of these elements, in the same method. Most of those were relaxed by a learned potential and then loosely by DFT, which in a few left the potential's cell as it was.", "In our tests the cohesive energies of 22 transition metals missed by 0.4 eV per atom on average, and a compound carries its elements' errors in proportion.", "The states at the Fermi level are averaged over about 0.1 eV.", "The formation energy is relative to bcc V, bcc W and fcc Rh.", "Our list of phases has no other structure of this formula, so none was compared."], "structure": {"cell": {"a": 3.839, "c": 3.803}, "sites": [["V", "1a", 0, 0, 0], ["W", "1c", 0.5, 0.5, 0], ["Rh", "2e", 0, 0.5, 0.5]], "relaxed_in": "r²SCAN", "before_relaxation": {"source": "a calculated one from the Alexandria database", "space_group": "P4/mmm", "cell": {"a": 3.876, "c": 3.825}, "sites": [["V", "1a", 0, 0, 0], ["W", "1c", 0.5, 0.5, 0], ["Rh", "2e", 0, 0.5, 0.5]]}}, "values": {"formation_energy_eV_per_atom": -0.266, "energy_above_hull_meV_per_atom": 56, "cohesive_energy_eV_per_atom": 6.15, "band_gap_eV": 0.0, "states_at_fermi_level_per_eV_per_atom": 0.78, "unenhanced_sommerfeld_coefficient_mJ_per_K2_per_mol_of_atoms": 1.83, "density_g_per_cm3": 13.05, "volume_Å3_per_atom": 14.01, "magnetic_order": "none", "formation_energy_with_spin_orbit_eV_per_atom": -0.259, "band_gap_with_spin_orbit_eV": 0.0, "states_at_fermi_level_with_spin_orbit_per_eV_per_atom": 0.77, "dimensions_of_bonding": 3, "is_polar": false, "nearest_neighbours_Å": {"V–Rh": 2.7, "W–Rh": 2.7}, "neighbours": {"V": "8 Rh at 2.70 Å and 4 W at 2.71 Å [cuboctahedron]", "W": "8 Rh at 2.70 Å and 4 V at 2.71 Å [cuboctahedron]", "Rh": "4 V at 2.70 Å, 4 W at 2.70 Å and 4 Rh at 2.71 Å [cuboctahedron]"}, "shortest_distances_of_other_pairs_Å": {"V–V": 3.8, "W–W": 3.8}, "lowest_mixture_of_other_formulas": [{"formula": "VRh3", "space_group": "P6_3/mmc", "share_of_atoms": 0.5, "formation_energy_eV_per_atom": -0.424, "structure_is_from": "the Materials Project"}, {"formula": "VRh", "space_group": "Cmmm", "share_of_atoms": 0.25, "formation_energy_eV_per_atom": -0.442, "structure_is_from": "the Materials Project"}, {"formula": "W", "share_of_atoms": 0.25}], "energy_above_that_mixture_meV_per_atom": 56}, "notes_on_the_results": {"notes": ["The VRh₃ in the mixture lies 9 meV per atom below a measured form, which is in space group Pm-3m (COD 1523066).", "No lower state came from starting with parallel or opposed spins."]}, "run_times": {"relaxation_and_ground_state": ["The learned potential PET-OMat, first guess at the structure, which DFT may not use (4 atoms): 8 s on 4 vCPUs (AMD EPYC).", "r²SCAN single point, 11 runs: from 5 s (4 atoms, 588 k-points, light settings) to 15 s (8 atoms, 320 k-points, spin-polarised, light settings) on 4 vCPUs (AMD EPYC), summing to 91 s.", "r²SCAN relaxation (4 atoms, 640 k-points, 5 steps): 9 s on 4 vCPUs (AMD EPYC).", "r²SCAN relaxation (4 atoms, 3,456 k-points, 5 steps): 10 s on 16 vCPUs (AMD EPYC).", "r²SCAN single point with band energies (4 atoms, 700 k-points, bands at 322 k-points): 9 s on 4 vCPUs (AMD EPYC).", "r²SCAN single point with density of states (4 atoms, 2,662 k-points): 12 s on 4 vCPUs (AMD EPYC).", "r²SCAN+SOC single point with density of states (4 atoms, 2,662 k-points): 20 s on 16 vCPUs (AMD EPYC).", "Together these used 17 vCPU-minutes."]}}